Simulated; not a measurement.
{"formula": "K3Y2BiO6", "space_group": "C2/m", "property": "band gap", "method": {"name": "HSE06, without phonons or spin–orbit coupling, but for the values that name the coupling", "program": "dft", "known_error": "In our tests on 56 compounds of Tl, Pb or Bi, HSE06 without spin–orbit coupling missed the measured gap by 0.5 eV on average, and was usually too wide."}, "notes": ["HSE06's band edges were sought on its k-mesh, at points where the ground state's bands lie at or near their edges, and where its own levels pointed to a narrower gap. So a place that symmetry doesn't fix is usually taken from those bands, and is only rough.", "The change that spin–orbit coupling makes to the gap is from HSE06 made self-consistent with it.", "In our tests on 16 gaps under 4 eV, HSE06 with the coupling was 0.2 eV narrower than measured on average, and it can be 1 eV narrower in an ionic crystal.", "Coordinates of k are in the reciprocal axes of the conventional cell."], "structure": {"cell": {"a": 6.061, "b": 10.497, "c": 6.522, "beta": 108.06}, "sites": [["K", "2a", 0, 0, 0], ["K", "4g", 0, 0.3356, 0], ["Y", "4h", 0, 0.1668, 0.5], ["Bi", "2d", 0, 0.5, 0.5], ["O", "4i", 0.2163, 0, 0.6912], ["O", "8j", 0.2376, 0.3262, 0.6915]], "relaxed_in": "r²SCAN", "starting_structure": "a calculated one from the Alexandria database"}, "values": {"band_gap_eV": 4.26, "gap_type": "indirect", "valence_top_at": "near k = (0.02, 0.42, −0.48)", "conduction_bottom_at": "zone-boundary point k = (0, 0, 0.5)", "least_direct_gap_eV": 4.3, "least_direct_gap_at": "near k = (0, 0.38, 0.5)", "band_gap_with_spin_orbit_eV": 3.86, "gap_type_with_spin_orbit": "direct, or nearly so", "least_direct_gap_with_spin_orbit_eV": 3.86}, "ground_state": {"method": "r²SCAN", "program": "dft", "energy_above_hull_meV_per_atom": 25, "band_gap_eV": 3.61, "band_gap_with_spin_orbit_eV": 3.19, "magnetic_order": "none"}, "notes_on_the_results": {"notes": ["At their nearest, the two edges' k-points lie 0.25 Å⁻¹ apart."]}, "run_times": {"this_property": ["HSE06 single point with band energies, 2 runs (12 atoms, 3×3×3 k-mesh): 10 s (bands at 8 k-points) and 26 s (bands at 5 k-points) on 16 vCPUs.", "HSE06+SOC single point with band energies (12 atoms, 3×3×3 k-mesh, bands at 5 k-points): 1.8 min on 16 vCPUs (Intel Xeon).", "Together these used 38 vCPU-minutes."]}}